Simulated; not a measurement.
{"formula": "Cr(NH3)F3", "space_group": "Aem2", "property": "effective masses", "method": {"name": "r²SCAN+U+rVV10 without spin–orbit coupling or phonons, as the bare bands' conductivity masses, averaged over each edge's carriers at 300 K", "program": "The DFT code and BoltzTraP2 26.3.1"}, "notes": ["The layers lie in the ab plane.", "A carrier's mass is the harmonic mean over directions.", "The distance to the next band is the least at one k-point, among the states within 0.1 eV of the edge.", "The moments are held in their order, which a real crystal may have lost at 300 K. Another order, even of nearly the same energy, can halve or double a heavy mass.", "Values are capped at 50 mₑ. A heavier mass is only rough, and the interpolation's noise can make it far too light.", "These masses can depend strongly on the U, and with the same U two codes differed by a quarter in one of our tests. Real carriers in such a crystal may hop as small polarons, which are left out.", "Coordinates of k are in the reciprocal axes of the conventional cell.", "The remaining notes are on the crystal's structure and ground state.", "In our tests on five chlorides and bromides, the gap in r²SCAN with a U was up to 1.5 eV too narrow. We have tested no fluoride, whose gap may be several eV too narrow.", "r²SCAN+U+rVV10 can choose the wrong magnetic order, or give one to a crystal that really has none."], "caution": "Some of these results are doubtful; see the notes after them.", "values": {"electron_mass_mₑ": 1.3, "electron_masses_by_direction_mₑ": {"along a": 0.85, "along b": 0.87, "along c": "over 50"}, "electron_mass_within_layers_mₑ": 0.86, "electron_density_of_states_mass_mₑ": 3.6, "effective_density_of_conduction_states_at_300_K_per_cm3": 1.7e+20, "conduction_bottom_at": "zone-boundary point k = (0, 0, 1)", "distance_to_the_next_conduction_band_of_its_spin_eV": 0.71, "hole_mass_mₑ": 9.4, "hole_masses_by_direction_mₑ": {"along c": 5.7, "along b": 9.9, "along a": 23}, "hole_mass_within_layers_mₑ": 14, "hole_density_of_states_mass_mₑ": 11, "effective_density_of_valence_states_at_300_K_per_cm3": 9.1e+20, "valence_top_at": "zone-boundary point k = (0.5, 0, 1)", "distance_to_the_next_valence_band_of_its_spin_eV": 0.02}, "structure": {"cell": {"a": 5.37, "b": 5.388, "c": 9.885}, "sites": [["Cr", "4c", 0.2482, 0.25, 0], ["N", "4c", 0.3057, 0.25, 0.2042], ["H", "4c", 0.4894, 0.25, 0.2318], ["H", "8d", 0.2249, 0.0975, 0.2472], ["F", "4a", 0, 0, 0.0255], ["F", "4b", 0.5, 0, 0.477], ["F", "4c", 0.1934, 0.25, 0.8109]], "relaxed_in": "r²SCAN+U+rVV10 (U = 1 eV on Cr)", "starting_structure": "a guess, made by putting other elements into another crystal's structure, and relaxing or resizing it with learned potentials"}, "ground_state": {"method": "r²SCAN+U+rVV10", "program": "dft", "energy_above_hull_meV_per_atom": 0, "magnetic_order": "antiferromagnetic"}, "notes_on_the_results": {"notes": ["Electrons, whose edge lies at the zone-boundary point k = (0, 0, 1): 0.85 mₑ along a, 0.87 along b and 5100 along c, with a harmonic mean of 1.30. Within the layers the mass runs from 0.85 mₑ along a to 0.87 along b, with a harmonic mean of 0.86. Their density-of-states mass, with all bands and valleys, is 3.58 mₑ. At the edge's own wavevector, the next band of its spin lies 0.76 eV higher. Among the states within 0.1 eV of the edge, that vertical distance falls to about 0.71 eV."], "on_the_method": {"known_error": "We have no test on magnets or on bands as narrow as its holes', whose masses depend strongly on the functional and the U, and whose real carriers often hop as small polarons."}}, "run_times": {"this_property": ["r²SCAN+U+rVV10 single point with band energies, 5 runs (16 atoms, 256 k-points, spin-polarised): from 19 s (bands at 101 k-points) to 44 s (bands at 320 k-points) on 16 vCPUs (AMD EPYC), summing to 2.7 min.", "BoltzTraP2, band interpolation and Boltzmann transport (16 atoms, 8 bands, 615 irreducible k-points): 10 s on 4 vCPUs (Intel Xeon).", "Together these used 44 vCPU-minutes."]}}